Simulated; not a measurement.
{"formula": "CuCmOS", "space_group": "P4/nmm", "property": "refractive index and optical absorption", "method": {"name": "r²SCAN by independent particles, moved to HSE06's gap, without excitons, local fields, phonons or spin–orbit coupling", "program": "dft", "known_error": "We have no test on magnets, and in our tests on 54 other crystals with direct gaps over 1.2 eV, it missed the refractive index measured below the gap by 3% on average."}, "notes": ["In a magnet one shift for all transitions is crude, and those within an ion's own shell, which colour many such crystals, are missing. If p, d or f levels of Cm form a band edge, spin–orbit coupling mixes them, which can shrink the spread between polarisations. r²SCAN misplaces the f levels of Cm, so the transitions from or to them are unreliable.", "The onsets share the error of HSE06's gap. We have no test on such magnets, and in our tests on four magnetic dioxides of actinides HSE06 missed the measured gap by 0.3 eV on average.", "The remaining notes are on the crystal's structure and ground state.", "Nearly all the compounds of Cm from which the hull is built are copies of like elements' compounds, so a missing competing phase is likelier than usual.", "The gap in r²SCAN is typically 20 to 30% too narrow, by our tests.", "r²SCAN can choose the wrong magnetic order, or give one to a crystal that really has none."], "caution": "Some of these results are doubtful; see the notes after them.", "values": {"refractive_index_at_long_wavelengths": 2.62, "electronic_permittivity": 6.85, "refractive_index_at_589_nm": 2.79, "refractive_index_at_589_nm_by_polarisation": {"across c": 2.84, "along c": 2.7}, "birefringence_at_long_wavelengths": 0.099, "birefringence_at_589_nm": 0.139, "abbe_number": null, "onset_of_direct_absorption_at_1_per_μm_eV": 2.63, "onset_above_band_gap_eV": 0.06, "onset_of_direct_absorption_at_10_per_μm_eV": 3.29, "direct_absorption_at_589_nm_per_μm": 0, "efficiency_of_an_ideal_solar_cell_0.5_μm_thick_by_direct_absorption_percent": 9.5}, "structure": {"origin_choice": 2, "cell": {"a": 3.877, "c": 8.43}, "sites": [["Cu", "2a", 0.75, 0.25, 0], ["Cm", "2c", 0.25, 0.25, 0.3528], ["O", "2b", 0.75, 0.25, 0.5], ["S", "2c", 0.25, 0.25, 0.8329]], "relaxed_in": "r²SCAN", "starting_structure": "a guess, made by putting other elements into another crystal's structure, with its cell estimated from like compounds, by learned potentials and a fit to DFT's volumes"}, "ground_state": {"method": "r²SCAN", "program": "dft", "energy_above_hull_meV_per_atom": 4, "magnetic_order": "antiferromagnetic"}, "notes_on_the_results": {"notes": ["Every transition is moved up by 0.75 eV, which makes the least direct gap 2.57 eV, as in HSE06. That is also its band gap.", "The transition across r²SCAN's least direct gap is allowed: its Kane energy 2|p|²/m is 2.03 eV, as a mean over polarisations (3.0 across c and 0.00 along c). That is summed over the 2 transitions within about 0.03 eV of the lowest.", "Some polarisation reaches 1 per μm at 2.60 eV, and at 3.07 eV all of them do, a spread of 0.48 eV. By axis, it is first reached at 2.60 eV across c and 3.07 eV along c.", "Up to 10 eV, the mean ε₂, smoothed by 0.1 eV, has 5 peaks, of which the lowest in energy and the most prominent are 7.4 at 4.1 eV, 7.5 at 5.8 eV, 8.8 at 7.6 eV and 6.6 at 9.6 eV.", "The mean index rises by 0.1955 from 656 to 486 nm, for an Abbe number of 9.2, which doesn't count, since the crystal absorbs at or near those wavelengths.", "Sunlight (AM1.5G) offers 5.4 mA/cm² above the band gap of 2.57 eV, of which a film 500 nm thick on a mirror, with no reflection at its front, absorbs 4.6. With only the radiative loss of a perfect absorber with that gap, a film's efficiency would be 9.5%.", "The order of its spins splits polarisations that the given structure makes alike, so the spread of the onsets is unsure, and the birefringence may owe something to that order."]}, "run_times": {"this_property": ["HSE06 single point (16 atoms, 32 k-points, spin-polarised): 93 s on 16 vCPUs (Intel Xeon).", "r²SCAN single point with independent-particle optics, 2 runs (16 atoms, 150 k-points, spin-polarised): 37 s (1 k-point for the optics, 72 empty bands) and 22 min (101 empty bands, k·p interpolation between the k-points) on 16 vCPUs (Intel Xeon).", "Together these used 6.5 vCPU-hours."]}}